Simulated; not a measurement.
{"formula": "NiCu", "space_group": "Pmma", "property": "orbital make-up of the electronic states", "method": {"name": "r²SCAN, with Löwdin's projections of the states", "program": "our DFT code", "known_error": "In our tests on 61 crystals, our DFT code and VASP agreed within 0.05 eV on a centre and 1 point on a share nine times in ten, but another choice of orbitals often changes a share by 10 to 60% of itself, and typically moves a centre by 0.1 eV, or by 0.3 for an early metal's d and 0.7 for a metal's p."}, "notes": ["Our DFT code projects the states on free atoms' orbitals, made orthogonal by Löwdin's method, and our own script averages over energy, so counts and shares are approximate.", "A shell's centre is the mean energy of the middle 80% of its filled states, over all its element's atoms, and its marks are the means around their 10% and 90% points. Its count includes its share of the bonds, so a formally empty shell has one too.", "Energies are from the Fermi level, and states are counted down to −12 eV. A shell may have gaps between its marks, so its centre is a mean and needn't be a level. Weight in a distant band can pull a mark far out, and the centre too.", "Densities of states are of both spins, and are converged to about 5%, except beside narrow peaks and in dips. Those at the Fermi level are averaged over about 0.1 eV, so beside a steep edge they take in its tail.", "The rest of the states lies in shells that aren't named, such as most elements' outer s, or in no orbital, as between the atoms. Most metals' empty p shells aren't projected on, so their neighbours' counts and shares take in part of that weight."], "caution": "The crystal's structure or ground state is in some doubt; see the notes after the results.", "values": {"filled_shells": {"Ni 3d": {"electrons_per_atom": 8.9, "centre_eV": -1.65, "lower_mark_eV": -3.9, "upper_mark_eV": -0.4}, "Cu 3d": {"electrons_per_atom": 9.8, "centre_eV": -3.0, "lower_mark_eV": -4.4, "upper_mark_eV": -1.3}}, "states_at_the_fermi_level_per_eV_per_atom": 0.83, "mean_states_per_eV_per_atom_in_ranges_from_the_fermi_level": {"−1.5 to 0 eV": 2.0, "−0.3 to 0 eV": 1.23, "0 to 0.3 eV": 0.66, "0 to 1.5 eV": 0.42}, "shares_at_the_fermi_level_percent": {"Ni 3d": 71, "Cu 3d": 13, "the rest": 16}, "states_at_the_fermi_level_per_eV_per_atom_of_its_element": {"Ni 3d": 1.18, "Cu 3d": 0.21}}, "structure": {"cell": {"a": 4.08, "b": 2.485, "c": 4.315}, "sites": [["Ni", "2e", 0.25, 0, 0.1591], ["Cu", "2f", 0.25, 0.5, 0.6632]], "relaxed_in": "r²SCAN", "starting_structure": "a calculated one from the Open Quantum Materials Database"}, "ground_state": {"method": "r²SCAN", "program": "our DFT code", "energy_above_hull_meV_per_atom": 83, "magnetic_order": "antiferromagnetic", "kind_of_order_is_decided_in_this_method": false}, "notes_on_the_results": {"notes": ["Within 1.5 eV of the Fermi level the density of states, per eV and atom and averaged over about 0.1 eV, is highest (2.71) at −0.70 eV. Within 1.5 eV of the Fermi level it is lowest (0.28) at the upper end of that range.", "The remaining notes are on the crystal's structure and ground state.", "Another structure of this formula, one from the Materials Project in space group R-3m, lies 44 meV per atom below the crystal.", "The magnetic order is undecided, since the lowest states are too close to rank with confidence. DFT often gives a metal weak moments that the real one lacks, so this one's may not be real."]}, "run_times": {"this_property": ["Our DFT code, r²SCAN single point with density of states (8 atoms, 504 k-points, 3,328-point k-mesh for the density of states, spin-polarised): 27 s on 16 vCPUs (AMD EPYC)."]}}